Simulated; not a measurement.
{"formula": "Cu3TaTe4", "space_group": "P-43m", "property": "point defect", "of": {"defect": "Ta vacancy"}, "method": {"name": "HSE06 supercell at one k-point, with the atoms held where r²SCAN+rVV10 left them after a search in PBEsol, and corrected for its size", "program": "VASP 6.6.1, with our DFT code for the band gap and the permittivities, and pydefect 0.10.1 for the correction", "known_error": "This sort of defect wasn't checked systematically, but donors' levels deeper than 0.1 eV were 0.3 eV from measured ones on average, and anion vacancies' 0.5 eV."}, "notes": ["Charges from +3 to −5 were calculated, in a supercell of 48 atoms whose images lie 10.2 Å apart. There, at one mean-value k-point, away from Γ, VASP relaxed 48 defect structures with PBEsol, and then, with r²SCAN+rVV10, the best at each charge that the defect held. A relaxation stops, often at its first step in the second functional, once it is predicted to gain under 4 meV more in the first or 8 meV in the second, and that gain is counted. One that runs out of steps may have up to 50 meV left. The size correction (after Kumagai and Oba) uses a static permittivity of 9.2.", "At a charge of −3 or above, the vacancy's holes can bond the anions around it in many ways. So further starting structures brought those anions together, or moved one towards the empty site. The most promising new structures, if any, were also relaxed in r²SCAN+rVV10, and count where it finds them clearly lower. A still lower one isn't ruled out.", "Each charge's spin was chosen at a k-point that splits degenerate levels, and in PBEsol unless another came close there, so a higher one may be the true one.", "The remaining notes are on the crystal's structure and ground state.", "r²SCAN+rVV10 puts Cu's and Ag's filled d levels too high, so such a compound's gap is typically 0.6 to 1.1 eV too narrow, and can close."], "caution": "Some of these results are doubtful; see the notes after them.", "structure": {"cell": {"a": 5.903}, "sites": [["Cu", "3c", 0, 0.5, 0.5], ["Ta", "1b", 0.5, 0.5, 0.5], ["Te", "4e", 0.2409, 0.2409, 0.2409]], "relaxed_in": "r²SCAN+rVV10", "starting_structure": "a calculated one from the Materials Project"}, "values": {"host_band_gap_eV": 1.72, "stable_charges": [1, 0, -1, -2], "further_charges_may_be_stable": true, "transition_levels": [{"charges": "+1/0", "above_valence_band_eV": 0.06, "below_conduction_band_eV": 1.66}, {"charges": "0/-1", "above_valence_band_eV": 0.6, "below_conduction_band_eV": 1.12}, {"charges": "-1/-2", "above_valence_band_eV": 1.08, "below_conduction_band_eV": 0.64}]}, "ground_state": {"method": "r²SCAN+rVV10", "program": "our DFT code", "energy_above_hull_meV_per_atom": 0, "magnetic_order": "none"}, "notes_on_the_results": {"notes": ["VASP then ran HSE06 on five of the defect's structures and on the perfect cell, with the atoms held. Those are the states that were stable in r²SCAN or might become so, and the hybrid hasn't tested any other charge. The valence-band top is the perfect cell's highest level, moved by r²SCAN's step from its k-point to the true top, and the gap of 1.7 eV is HSE06's by our DFT code. These values leave out spin–orbit coupling, which narrows the ground state's gap by 0.09 eV.", "As the Fermi level rises through the gap, the defect's charge goes from +1 to 0, then −1, then −2. (+1/0) lies 0.06 eV above the valence-band top and 1.66 eV below the conduction-band bottom. (0/−1) lies 0.60 eV above the valence-band top and 1.12 eV below the conduction-band bottom. (−1/−2) lies 1.08 eV above the valence-band top and 0.64 eV below the conduction-band bottom.", "Counting from the valence-band top, the study from r²SCAN+rVV10's energies, in the same gap, has (+1/0) at 0.37 eV; (0/−1) at 0.80 eV; (−1/−2) at 1.24 eV.", "At a charge of −2, with three unpaired electrons and 70% of the atoms' spin on four Te, its 4 nearest Te (at first 2.65 Å away) move about 0.15 Å inwards, and its 6 nearest Cu (at first 2.95 Å away) move by under 0.05 Å on average. At a charge of −1, with two unpaired electrons and 66% of the atoms' spin on three Te, its 4 nearest Te (at first 2.65 Å away) move about 0.2 Å inwards, and its 6 nearest Cu (at first 2.95 Å away) move by under 0.05 Å on average. At a charge of 0, with one unpaired electron and 50% of the atoms' spin on one Te, its 4 nearest Te (at first 2.65 Å away) move by 0.1 to 0.3 Å inwards, and its 6 nearest Cu (at first 2.95 Å away) move by under 0.05 Å on average. At a charge of +1, its 4 nearest Te (at first 2.65 Å away) move about 0.25 Å inwards, and its 6 nearest Cu (at first 2.95 Å away) move by under 0.05 Å on average.", "The study in r²SCAN has these doubts, which the hybrid hasn't tested. With the Fermi level at the conduction-band bottom, Cu on Ta's site and a distant vacancy of Cu together cost 0.9 eV less, so there this vacancy may turn into such a pair.", "The level (+1/0) lies so near the valence-band top that the charge +1 may not be stable."]}, "run_times": {"this_property": ["Our DFT code, r²SCAN single point, 2 runs (8 atoms): 6 s (54 k-points) and 14 s (256 k-points) on 4 vCPUs.", "Our DFT code, r²SCAN single point with band energies, 3 runs (8 atoms): from 7 s (5×5×5 k-mesh, bands at 4 k-points) to 19 s (54 k-points, bands at 29 k-points) on 4 vCPUs, summing to 38 s.", "Our DFT code, HSE06 single point with band energies (8 atoms, 5×5×5 k-mesh, bands at 6 k-points): 1.9 min on 16 vCPUs (Intel Xeon).", "Our DFT code, r²SCAN DFPT Γ-point phonons, permittivity and Born charges with their ground state (8 atoms, 5×5×5 k-mesh, further k-points of its own for the field's response): 22 s on 16 vCPUs (AMD EPYC).", "pydefect, finite-size charge corrections, 62 runs: 2 to 3 s each on 4 vCPUs, summing to 2.2 min.", "Its runs, timed or not, include those on the perfect crystal, and the semilocal search for the defect's structures."]}}